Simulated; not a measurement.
{"formula": "Y2GeO5", "space_group": "P2_1/c", "property": "Seebeck coefficient against doping and temperature", "of": {"carriers": "electrons"}, "method": {"name": "Boltzmann equation at a constant relaxation time, on r²SCAN's bands with spin–orbit coupling", "program": "The DFT code and BoltzTraP2 26.3.1", "known_error": "In our only tests with gaps over 1 eV in r²SCAN, on three oxides and TiCoSb, whose gaps reach 2.2 eV, it fell short of all 14 measured coefficients, typically by a third."}, "notes": ["BoltzTraP2 interpolated the bands from 170 k-points that symmetry leaves distinct, and misses further points near the edges by about 1 meV.", "Each mass is that of one parabolic band with as many electrons and the same conductivity or Seebeck coefficient.", "The values without an axis are for grains of all orientations side by side. In so low a symmetry the axes are the conductivity's principal ones, which are found anew at each doping and temperature.", "While one sign of carrier conducts, the coefficient depends on how the relaxation time changes with energy, and not on its length. The second set of values has scattering in proportion to the density of states, which in doped crystals missed measurements by more, nearly always falling short, and sometimes had the wrong sign.", "The highest power factor is sought among the dopings of 10¹⁷ to 10²¹ per cm³ that give the coefficient the carriers' own sign, and leave the Fermi level within 0.5 eV of the gap.", "Doping only moves the Fermi level in the static crystal's bands, which is crude at 10²¹ per cm³. Phonon drag and polarons are left out, and whether the crystal can be so doped or so heated isn't calculated.", "The remaining notes are on the crystal's structure and ground state.", "The gap in r²SCAN is typically 20 to 30% too narrow, by our tests."], "caution": "Some of these results are doubtful; see the notes after them.", "values": {"net_doping_per_cm3": [1e+18, 1e+19, 1e+20, 1e+21], "seebeck_coefficient_microvolt_per_K": {"300 K": [-404, -213, -69, null], "600 K": [-495, -300, -126, null], "900 K": [-549, -353, -169, null]}, "seebeck_coefficient_with_scattering_by_density_of_states_microvolt_per_K": {"300 K": [-353, -168, -42, null], "600 K": [-443, -249, -84, null], "900 K": [-494, -298, -119, null]}, "seebeck_coefficient_by_axis_microvolt_per_K": {"best conducting": {"300 K": [-404, -214, -70, null], "600 K": [-496, -300, -127, null], "900 K": [-551, -354, -170, null]}, "second": {"300 K": [-404, -213, -69, null], "600 K": [-495, -299, -126, null], "900 K": [-549, -352, -169, null]}, "third": {"300 K": [-404, -213, -69, null], "600 K": [-495, -299, -125, null], "900 K": [-548, -352, -168, null]}}, "conductivity_over_relaxation_time_1e18_per_ohm_m_s": {"300 K": [0.055, 0.54, 5.1, null], "600 K": [0.052, 0.52, 4.9, null], "900 K": [0.049, 0.49, 4.7, null]}, "conductivity_over_relaxation_time_by_axis_1e18_per_ohm_m_s": {"best conducting": {"300 K": [0.058, 0.58, 5.4, null], "600 K": [0.056, 0.55, 5.3, null], "900 K": [0.053, 0.53, 5.0, null]}, "second": {"300 K": [0.055, 0.54, 5.0, null], "600 K": [0.052, 0.52, 4.9, null], "900 K": [0.049, 0.49, 4.7, null]}, "third": {"300 K": [0.051, 0.51, 4.7, null], "600 K": [0.049, 0.48, 4.6, null], "900 K": [0.046, 0.46, 4.3, null]}}, "fermi_level_above_the_conduction_band_bottom_eV": {"300 K": [-0.06, 0.01, 0.15, null], "600 K": [-0.17, -0.04, 0.13, null], "900 K": [-0.3, -0.12, 0.1, null]}, "conductivity_mass_in_electron_masses": {"300 K": [0.51, 0.52, 0.56, null], "600 K": [0.54, 0.54, 0.58, null], "900 K": [0.57, 0.57, 0.6, null]}, "seebeck_mass_in_electron_masses": {"300 K": [0.5, 0.5, 0.51, null], "600 K": [0.51, 0.51, 0.52, null], "900 K": [0.51, 0.52, 0.52, null]}, "highest_power_factor_over_relaxation_time_1e10_W_per_m_K2_s": {"300 K": 2.9, "600 K": 7.8, "900 K": 14}, "doping_at_that_power_factor_per_cm3": {"300 K": 3e+19, "600 K": 9e+19, "900 K": 1e+20}, "seebeck_coefficient_at_that_power_factor_microvolt_per_K": {"300 K": -130, "600 K": -136, "900 K": -142}, "gap_of_these_bands_eV": 4.61}, "structure": {"cell": {"a": 9.33, "b": 6.914, "c": 6.77, "beta": 99.67}, "sites": [["Y", "4e", 0.0303, 0.1193, 0.2299], ["Y", "4e", 0.3496, 0.142, 0.9911], ["Ge", "4e", 0.2993, 0.6009, 0.9911], ["O", "4e", 0.105, 0.1206, 0.918], ["O", "4e", 0.1092, 0.6462, 0.9743], ["O", "4e", 0.2817, 0.0673, 0.2877], ["O", "4e", 0.3617, 0.0717, 0.6724], ["O", "4e", 0.4017, 0.691, 0.4921]], "relaxed_in": "r²SCAN", "starting_structure": "a calculated one from the Alexandria database"}, "ground_state": {"method": "r²SCAN", "program": "dft", "energy_above_hull_meV_per_atom": 0, "magnetic_order": "none"}, "notes_on_the_results": {"notes": ["The bands have a gap of 4.61 eV, against a gap of 4.61 eV without spin–orbit coupling.", "Within 0.3 eV of their bottom, the conduction bands have minima at Γ (one valley).", "A null Seebeck coefficient at one doping is where the Fermi level would lie over 0.5 eV beyond the gap, which wasn't calculated."]}, "run_times": {"this_property": ["r²SCAN+SOC single point with band energies, 3 runs (32 atoms, 24 k-points): from 40 s (bands at 32 k-points) to 1.7 min (bands at 128 k-points) on 16 vCPUs, summing to 3.5 min.", "BoltzTraP2, band interpolation and Boltzmann transport (32 atoms, 26 bands, 170 irreducible k-points): 6 s on 4 vCPUs (AMD EPYC).", "BoltzTraP2, band interpolation and search for valleys (32 atoms, 26 bands, 170 irreducible k-points): 2 s on 4 vCPUs (AMD EPYC).", "Together these used 57 vCPU-minutes."]}}